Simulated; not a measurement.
{"formula": "SrGe2O3S2", "space_group": "P2_1/c", "property": "electric field gradients and quadrupole couplings", "method": {"name": "r²SCAN", "program": "dft", "known_error": "In our tests on 74 crystals, 83 quadrupole couplings of various elements lay typically 10% from the measured ones, and within 25% four times in five, though small ones can be far off."}, "notes": ["The gradients are for atoms at rest. Vzz is the tensor's principal value of largest size. A coupling is the size of eQVzz/h, for the isotope's tabulated quadrupole moment Q (Stone, IAEA, INDC(NDS)-0833, 2021). A site's number counts its element's sites in the structure's order.", "The remaining notes are on the crystal's structure and ground state.", "The gap in r²SCAN is typically 20 to 30% too narrow, by our tests."], "caution": "Some of these results are doubtful; see the notes after them.", "structure": {"cell": {"a": 7.374, "b": 9.16, "c": 8.848, "beta": 95.02}, "sites": [["Sr", "4e", 0.1666, 0.0914, 0.2757], ["Ge", "4e", 0.3995, 0.7067, 0.4557], ["Ge", "4e", 0.4084, 0.078, 0.749], ["O", "4e", 0.4084, 0.6193, 0.8651], ["O", "4e", 0.4172, 0.2109, 0.8976], ["O", "4e", 0.4972, 0.0858, 0.1729], ["S", "4e", 0.1407, 0.643, 0.516], ["S", "4e", 0.1484, 0.0986, 0.6294]], "relaxed_in": "r²SCAN", "starting_structure": "a calculated one from the Open Quantum Materials Database"}, "values": {"sites": {"Sr": {"Vzz_1e21_V_per_m2": -1.95, "asymmetry": 0.52, "isotope": "87Sr", "quadrupole_coupling_size_MHz": 14.4, "highest_NQR_line_MHz": 2.35}, "Ge1": {"Vzz_1e21_V_per_m2": -9.47, "asymmetry": 0.34, "isotope": "73Ge", "quadrupole_coupling_size_MHz": 44.9, "highest_NQR_line_MHz": 7.41}, "Ge2": {"Vzz_1e21_V_per_m2": -8.63, "asymmetry": 0.19, "isotope": "73Ge", "quadrupole_coupling_size_MHz": 40.9, "highest_NQR_line_MHz": 6.8}, "O1": {"Vzz_1e21_V_per_m2": 10.2, "asymmetry": 0.92, "Vzz_axis": "at 29° to its shortest bond (to Ge)", "isotope": "17O", "quadrupole_coupling_size_MHz": 6.29, "highest_NQR_line_MHz": 1.69}, "O2": {"Vzz_1e21_V_per_m2": 10.2, "asymmetry": 0.95, "Vzz_axis": "at 30° to its shortest bond (to Ge)", "isotope": "17O", "quadrupole_coupling_size_MHz": 6.31, "highest_NQR_line_MHz": 1.68}, "O3": {"Vzz_1e21_V_per_m2": 10.5, "asymmetry": 0.84, "Vzz_axis": "at 23° to its shortest bond (to Ge)", "isotope": "17O", "quadrupole_coupling_size_MHz": 6.47, "highest_NQR_line_MHz": 1.76}, "S1": {"Vzz_1e21_V_per_m2": 18.3, "asymmetry": 0.07, "isotope": "33S", "quadrupole_coupling_size_MHz": 30.7, "highest_NQR_line_MHz": 15.4}, "S2": {"Vzz_1e21_V_per_m2": 17.2, "asymmetry": 0.07, "isotope": "33S", "quadrupole_coupling_size_MHz": 28.9, "highest_NQR_line_MHz": 14.5}}}, "ground_state": {"method": "r²SCAN", "program": "dft", "energy_above_hull_meV_per_atom": 0, "magnetic_order": "none"}, "notes_on_the_results": {"notes": ["By Löwdin's projections, O1's p orbital along the axis of Vzz holds 1.50 electrons, and the two across it 1.77 each on average; O2's p orbital along the axis of Vzz holds 1.50 electrons, and the two across it 1.77 each on average; O3's p orbital along the axis of Vzz holds 1.51 electrons, and the two across it 1.77 each on average. These counts move charge from anions to cations, so they compare only between sites with like neighbours, and to about 0.03 electron. In our tests such counts followed large changes of a gradient, but not always those of about 10%.", "Where the asymmetry is near 1, Vzz's sign and axis say little."]}, "run_times": {"this_property": ["r²SCAN single point with electric field gradients (32 atoms, 60 k-points): 21 s on 16 vCPUs (AMD EPYC).", "r²SCAN single point (32 atoms, 60 k-points): 30 s on 16 vCPUs (AMD EPYC).", "Together these used 14 vCPU-minutes."]}}